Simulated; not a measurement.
{"formula": "C8H7N3O3S", "space_group": "P-1", "property": "electric field gradients and quadrupole couplings", "method": {"name": "r²SCAN+rVV10", "program": "dft", "known_error": "In our tests on 74 crystals, 83 quadrupole couplings of various elements lay typically 10% from the measured ones, and within 25% four times in five, though small ones can be far off."}, "notes": ["The gradients are for atoms at rest. Vzz is the tensor's principal value of largest size. A coupling is the size of eQVzz/h, for the isotope's tabulated quadrupole moment Q (Stone, IAEA, INDC(NDS)-0833, 2021). A site's number counts its element's sites in the structure's order.", "Our tests had no ²H, and no ¹⁴N in a molecule. Where water or a CH₃, NH₃ or NH₄ group turns, a measured coupling is an average, and can be far smaller.", "The remaining notes are on the crystal's structure and ground state.", "In a crystal of molecules, the gap in r²SCAN+rVV10 was typically 35 to 45% narrower than by G₀W₀ in our tests."], "caution": "Some of these results are doubtful; see the notes after them.", "values": {"sites": {"C1": {"Vzz_1e21_V_per_m2": -2.37, "asymmetry": 0.92}, "C2": {"Vzz_1e21_V_per_m2": 1.15, "asymmetry": 0.34}, "C3": {"Vzz_1e21_V_per_m2": -2.36, "asymmetry": 0.48}, "C4": {"Vzz_1e21_V_per_m2": 2.27, "asymmetry": 0.51}, "C5": {"Vzz_1e21_V_per_m2": -1.62, "asymmetry": 0.37}, "C6": {"Vzz_1e21_V_per_m2": 5.42, "asymmetry": 0.05}, "C7": {"Vzz_1e21_V_per_m2": 3.02, "asymmetry": 0.83}, "C8": {"Vzz_1e21_V_per_m2": -3.05, "asymmetry": 0.76}, "H1": {"Vzz_1e21_V_per_m2": 2.77, "asymmetry": 0.04, "isotope": "2H", "quadrupole_coupling_size_MHz": 0.192, "highest_NQR_line_MHz": 0.145}, "H2": {"Vzz_1e21_V_per_m2": 2.79, "asymmetry": 0.1, "isotope": "2H", "quadrupole_coupling_size_MHz": 0.193, "highest_NQR_line_MHz": 0.149}, "H3": {"Vzz_1e21_V_per_m2": 2.79, "asymmetry": 0.03, "isotope": "2H", "quadrupole_coupling_size_MHz": 0.193, "highest_NQR_line_MHz": 0.146}, "H4": {"Vzz_1e21_V_per_m2": 2.64, "asymmetry": 0.07, "isotope": "2H", "quadrupole_coupling_size_MHz": 0.183, "highest_NQR_line_MHz": 0.14}, "H5": {"Vzz_1e21_V_per_m2": 2.69, "asymmetry": 0.09, "isotope": "2H", "quadrupole_coupling_size_MHz": 0.186, "highest_NQR_line_MHz": 0.144}, "H6": {"Vzz_1e21_V_per_m2": 2.83, "asymmetry": 0.04, "isotope": "2H", "quadrupole_coupling_size_MHz": 0.196, "highest_NQR_line_MHz": 0.149}, "H7": {"Vzz_1e21_V_per_m2": 2.81, "asymmetry": 0.11, "isotope": "2H", "quadrupole_coupling_size_MHz": 0.194, "highest_NQR_line_MHz": 0.151}, "O1": {"Vzz_1e21_V_per_m2": 15.4, "asymmetry": 0.3, "isotope": "17O", "quadrupole_coupling_size_MHz": 9.55, "highest_NQR_line_MHz": 2.82}, "O2": {"Vzz_1e21_V_per_m2": -14.5, "asymmetry": 0.02, "isotope": "17O", "quadrupole_coupling_size_MHz": 8.96, "highest_NQR_line_MHz": 2.69}, "O3": {"Vzz_1e21_V_per_m2": -16.0, "asymmetry": 0.04, "isotope": "17O", "quadrupole_coupling_size_MHz": 9.9, "highest_NQR_line_MHz": 2.97}, "N1": {"Vzz_1e21_V_per_m2": -5.93, "asymmetry": 0.6, "Vzz_axis": "at 89° to its shortest bond (to N)", "isotope": "14N", "quadrupole_coupling_size_MHz": 2.93, "highest_NQR_line_MHz": 2.64}, "N2": {"Vzz_1e21_V_per_m2": 8.94, "asymmetry": 0.92, "Vzz_axis": "at 58° to its shortest bond (to C)", "isotope": "14N", "quadrupole_coupling_size_MHz": 4.42, "highest_NQR_line_MHz": 4.33}, "N3": {"Vzz_1e21_V_per_m2": -7.65, "asymmetry": 0.2, "Vzz_axis": "at 51° to its shortest bond (to C)", "isotope": "14N", "quadrupole_coupling_size_MHz": 3.78, "highest_NQR_line_MHz": 3.02}, "S": {"Vzz_1e21_V_per_m2": 18.1, "asymmetry": 0.86, "isotope": "33S", "quadrupole_coupling_size_MHz": 30.3, "highest_NQR_line_MHz": 16.9}}}, "structure": {"cell": {"a": 3.811, "b": 9.999, "c": 11.886, "alpha": 104.99, "beta": 96, "gamma": 94.61}, "sites": [["C", "2i", -0.0053, 0.2421, 0.3621], ["C", "2i", -0.0037, 0.1242, 0.4162], ["C", "2i", 0.1108, 0.6323, 0.2255], ["C", "2i", 0.1258, 0.4583, 0.8576], ["C", "2i", 0.119, 0.4409, 0.339], ["C", "2i", 0.2756, 0.9226, 0.0943], ["C", "2i", 0.2559, 0.7706, 0.2143], ["C", "2i", 0.2696, 0.5946, 0.8517], ["H", "2i", 0.111, 0.0372, 0.3621], ["H", "2i", 0.1884, 0.9107, 0.002], ["H", "2i", 0.1509, 0.1572, 0.503], ["H", "2i", 0.2258, 0.4271, 0.935], ["H", "2i", 0.184, 1.0141, 0.1506], ["H", "2i", 0.273, 0.9149, 0.5763], ["H", "2i", 0.5629, 0.9291, 0.1111], ["O", "2i", 0.1192, 0.7973, 0.1171], ["O", "2i", 0.4826, 0.8459, 0.2882], ["O", "2i", 0.5067, 0.6692, 0.9219], ["N", "2i", 0.115, 0.6369, 0.7552], ["N", "2i", 0.1955, 0.7654, 0.7399], ["N", "2i", 0.1912, 0.3675, 0.4139], ["S", "2i", 0.2966, 0.6096, 0.357]], "relaxed_in": "r²SCAN+rVV10", "starting_structure": "a measured one from the Crystallography Open Database"}, "ground_state": {"method": "r²SCAN+rVV10", "program": "dft", "energy_above_hull_meV_per_atom": 276, "magnetic_order": "none"}, "notes_on_the_results": {"notes": ["By Löwdin's projections, N1's p orbital along the axis of Vzz holds 1.45 electrons, and the two across it 1.15 each on average; N2's p orbital along the axis of Vzz holds 0.96 electrons, and the two across it 1.41 each on average; N3's p orbital along the axis of Vzz holds 1.58 electrons, and the two across it 1.17 each on average. These counts move charge from anions to cations, so they compare only between sites with like neighbours, and to about 0.03 electron. In our tests such counts followed large changes of a gradient, but not always those of about 10%.", "Where the asymmetry is near 1, Vzz's sign and axis say little.", "The remaining notes are on the crystal's structure and ground state.", "Its volume ends 8% smaller than in the measured structure from which it began. The calculation leaves out thermal and zero-point expansion."]}, "run_times": {"this_property": ["r²SCAN+rVV10 single point with electric field gradients (44 atoms, 108 k-points): 21 s on 16 vCPUs (AMD EPYC).", "r²SCAN+rVV10 single point (44 atoms, 108 k-points): 26 s on 16 vCPUs (AMD EPYC).", "Together these used 13 vCPU-minutes."]}}